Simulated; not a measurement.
{"formula": "AgInSnTe4", "space_group": "I-4", "property": "large polarons", "method": {"name": "r²SCAN+rVV10, by Fröhlich's model and Feynman's solution of it, from the band masses, the Born charges and the vibrations at Γ, with the response to a field in r²SCAN", "program": "dft", "known_error": "In our tests on six simple semiconductors and halides, the electrons' coupling lay within 20% of the value that follows from measurements in five (listed by Devreese, arXiv:cond-mat/0004497) and was half of it in CuCl (whose measured phonon we took from memory), and holes, edges of d or f bands and compounds of Pb, Bi or Po weren't tested."}, "notes": ["Spin–orbit coupling is left out. Where an edge is made of the levels of In or Sn or Te, other than s levels, it can change that carrier's mass severalfold, and the other values change with the mass.", "Masses are in electron masses, at the polar phonons' energy from each band edge, and α is the Fröhlich coupling. The model leaves out short-range forces, which can trap a carrier whatever its α.", "Here k is in the reciprocal vectors of the cell that is given.", "The remaining notes are on the crystal's structure and ground state.", "r²SCAN+rVV10 puts Cu's and Ag's filled d levels too high, so such a compound's gap is typically 0.6 to 1.1 eV too narrow, and can close.", "With spin–orbit coupling a gap in r²SCAN+rVV10 is usually too narrow, so it needn't be nearer the real one than the gap without."], "caution": "Some of these results are doubtful; see the notes after them.", "values": {"electron_frohlich_coupling": null, "electron_polaron_binding_meV": null, "electron_polaron_mass_m_e": null, "hole_frohlich_coupling": 0.354, "hole_polaron_binding_meV": 5.9, "hole_polaron_mass_m_e": 0.39, "mean_longitudinal_polar_phonon_meV": 17}, "structure": {"cell": {"a": 6.244, "c": 12.245}, "sites": [["Ag", "2a", 0, 0, 0], ["In", "2c", 0, 0.5, 0.25], ["Sn", "2b", 0, 0, 0.5], ["Te", "8g", 0.2207, 0.2768, 0.6371]], "relaxed_in": "r²SCAN+rVV10", "starting_structure": "a guess, made by putting other elements into another crystal's structure, and relaxing or resizing it with learned potentials"}, "ground_state": {"method": "r²SCAN+rVV10", "program": "dft", "energy_above_hull_meV_per_atom": 5, "magnetic_order": "none"}, "notes_on_the_results": {"notes": ["ε∞ is 10.61 and ε₀ is 13.3, and 1/ε∞ − 1/ε₀, as a mean over directions, is 0.0192. The longitudinal polar modes that screen most lie between 7 and 24 meV. One mean stands for them only roughly.", "Electrons, at Γ: the conductivity mass is 0.12, and α uses ⟨√m⟩² = 0.12. Summed over the polar modes, α is 0.19, and with a mean phonon of 17 meV the length √(ħ/2mω) is 44.3 Å. The polaron is bound by 3.2 meV, and its mass is 0.12. None of these numbers for the electrons counts as a value, since in r²SCAN+rVV10 another valley at the zone-boundary point k = (0, 0, 1), or a flat stretch of the band, lies within 0.05 eV of their edge, and the model leaves that out.", "Holes, at Γ: the conductivity mass is 0.37, and α uses ⟨√m⟩² = 0.39, over 2 bands. Summed over the polar modes, α is 0.35, and with a mean phonon of 17 meV the length √(ħ/2mω) is 24.1 Å. The polaron is bound by 5.9 meV, and its mass is 0.39. By direction and band, the masses run from about 0.082 to 2.4 or more, so one mass stands for them only roughly.", "With so narrow a calculated gap, ε∞ and a light band's mass can be far off, and the polarons' values with them."]}, "run_times": {"this_property": ["r²SCAN+rVV10 finite-difference Γ-point phonons with their ground state (7 atoms, 5×5×5 k-mesh): 62 s on 16 vCPUs (AMD EPYC).", "r²SCAN DFPT permittivity and Born charges with their ground state (7 atoms, 5×5×5 k-mesh, 7×7×7 k-mesh for the density and further k-points of its own for the field's response): 99 s on 16 vCPUs (AMD EPYC).", "r²SCAN+rVV10 single point with band energies, 5 runs (7 atoms, 5×5×5 k-mesh): from 12 s (bands at 8 k-points) to 27 s (bands at 49 k-points) on 4 vCPUs (AMD EPYC), summing to 84 s.", "Together these used 49 vCPU-minutes."]}}